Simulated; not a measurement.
{"formula": "Sr2BiScO6", "space_group": "R-3", "property": "electric field gradients and quadrupole couplings", "method": {"name": "r²SCAN", "program": "dft", "known_error": "In our tests on 74 crystals, 83 quadrupole couplings of various elements lay typically 10% from the measured ones, and within 25% four times in five, though small ones can be far off."}, "notes": ["The gradients are for atoms at rest. Vzz is the tensor's principal value of largest size. A coupling is the size of eQVzz/h, for the isotope's tabulated quadrupole moment Q (Stone, IAEA, INDC(NDS)-0833, 2021, and for Bi arXiv:2503.19488). The gradients are calculated with harder PAW data than usual, which can change the gradients at elements other than Bi by about a tenth.", "Spin–orbit coupling is left out, which can move the gradients at and beside Bi. In our tests it moved some heavy elements' by next to nothing, and Bi's in Bi₂Se₃ by over half.", "The remaining notes are on the crystal's structure and ground state.", "The gap in r²SCAN is typically 20 to 30% too narrow, by our tests."], "structure": {"cell": {"a": 5.833, "c": 14.091}, "sites": [["Sr", "6c", 0, 0, 0.2496], ["Bi", "3a", 0, 0, 0], ["Sc", "3b", 0, 0, 0.5], ["O", "18f", -0.0012, 0.4322, 0.2496]], "relaxed_in": "r²SCAN", "starting_structure": "a calculated one from the Alexandria database"}, "values": {"sites": {"Sr": {"Vzz_1e21_V_per_m2": 5.28, "asymmetry": 0.0, "isotope": "87Sr", "quadrupole_coupling_size_MHz": 38.9, "highest_NQR_line_MHz": 6.48}, "Bi": {"Vzz_1e21_V_per_m2": 2.39, "asymmetry": 0.0, "Vzz_axis": "along c", "isotope": "209Bi", "quadrupole_coupling_size_MHz": 24.4, "highest_NQR_line_MHz": 4.06}, "Sc": {"Vzz_1e21_V_per_m2": 0.9, "asymmetry": 0.0, "isotope": "45Sc", "quadrupole_coupling_size_MHz": 4.76, "highest_NQR_line_MHz": 1.02}, "O": {"Vzz_1e21_V_per_m2": 8.53, "asymmetry": 0.16, "isotope": "17O", "quadrupole_coupling_size_MHz": 5.28, "highest_NQR_line_MHz": 1.57}}}, "ground_state": {"method": "r²SCAN", "program": "dft", "energy_above_hull_meV_per_atom": 8, "magnetic_order": "none"}, "notes_on_the_results": {"notes": ["By Löwdin's projections, Bi's p orbital along the axis of Vzz holds 0.57 electrons, and the two across it 0.57 each on average. These counts move charge from anions to cations, so they compare only between sites with like neighbours, and to about 0.03 electron. In our tests an imbalance of under 0.2 electron followed the gradient poorly.", "The remaining notes are on the crystal's structure and ground state.", "The crystal lies 8 meV per atom above another structure of this formula, one from Alexandria in space group P2_1/c."]}, "run_times": {"this_property": ["r²SCAN single point with electric field gradients (10 atoms, 7×7×7 k-mesh, 800 eV cutoff): 20 s on 4 vCPUs (AMD EPYC).", "r²SCAN single point (10 atoms, 7×7×7 k-mesh): 16 s on 4 vCPUs (AMD EPYC).", "Together these used 2.4 vCPU-minutes."]}}